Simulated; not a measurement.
{"material": "amorphous Ba₀.₈Ga₀.₂O₀.₈N₀.₂ on 3C-SiC", "family": "amorphous insulators on silicon, germanium and other cubic channels", "design": {"channel": "3C-SiC", "host": "Ba", "guest": "Ga", "share": 0.2, "nitrogen": 0.2}, "what": "one periodic stack of amorphous Ba₀.₈Ga₀.₂O₀.₈N₀.₂ and 3C-SiC(001), with two interfaces", "formula": "Ba32Ga8C60N12O46Si70", "method": "A stack is periodic, with two abrupt interfaces on 3C-SiC(001), and has no native oxide, interlayer, hydrogen or fixed charge. Both of the channel's faces end in Si. The insulator has just enough extra anions to take the electrons of the faces' cut bonds. The insulator was melted and quenched between the faces by the learned potential PET-MAD, with every mass set to 25 u, under restraints that keep the channel whole, its back bonds free of anions, the anions apart and the film unpolarised. Then r²SCAN relaxed it for up to about eight steps at one k-point, with the channel's inner planes held, and lined up the two sides by the potentials at their atoms. The insulator's edges are medians over 5 cells of the glass alone, which PET-MAD quenched and r²SCAN relaxed. They are from PBE0 with 1/ε∞ of exact exchange, in one snapshot of PET-MAD's zero-point and 300 K vibrations. The channel's edges are HSE06's at r²SCAN's lattice, with the valence edge raised as spin–orbit coupling raises r²SCAN's. The code is our DFT code, but for the channel's lattice and spin–orbit shift and the glass's ε∞, which are VASP's.", "check_against_measurements": {"summary": "This method failed its check, against internal photoemission from one group on 12 channels and photoemission from seven groups on silicon. Between channels, a change in the insulator's conduction edge over the channel's valence edge was 0.68 eV off (root mean square), where 0.5 was allowed and predicting no change gives 0.70. A change of insulator was 0.69 eV off for electrons, against 0.64, and 0.87 for holes, against 0.92. Without silica, both were about twice as far off as predicting no change. Against internal photoemission, the conduction edges of insulators other than silica lay 0.5 eV too low on silicon, on average, and 0.5 eV too high on germanium. Barriers for holes were 0.7 eV too high on average, and Al₂O₃'s and HfO₂'s on silicon 0.9 to 2.3 eV too high. Nine of the alloy channels weren't compared, SiGe among them. The channel's gap, which the barrier for electrons subtracts, is unchecked, as are the density, the permittivity and the bonds.", "properties": {}}, "caveats": ["The potential feels no long-range field, and it sets where the ions near the interface end up, and so the interface's dipole. Melting eight pairs again in r²SCAN moved their mean barriers by up to 0.7 eV, and the standard errors leave that out.", "A stack has a gap if r²SCAN gives it over 0.3 eV at its one k-point. The others are averaged in, and the mean is unsound if they are the majority.", "By our own rule, a cell is partly crystallised if its cations' strongest Bragg peak is over half a perfect crystal's. Glassy ones have 0.15 to 0.4 of it, and some lie between.", "The hybrid's gaps of these glasses can miss those of real films by about 2 eV either way. Silica's is 9.9 eV against a measured 8.9 (Afanas'ev and Stesmans, 2000)."], "this_stack": {"electron_barrier_ev": 1.07, "hole_barrier_ev": -0.766, "r2scan_gap_at_one_k_point_ev": 0.137}, "mean_of_all_stacks": {"electron_barrier_ev": 0.769, "hole_barrier_ev": -0.463, "percent_with_a_gap": 60.0}, "partly_crystallised": false, "strongest_bragg_peak_of_the_cations": 0.195, "mean_atom_of_the_channel_faces": {"bonds_to_insulator_anions": 1.95, "bonds_to_insulator_cations": 0.05, "bonds_along_the_face": 0.0, "share_with_under_four_bonds": 0.0}, "largest_force_left_ev_angstrom": 0.137, "quench_ps": 13.8, "structure_from_learned_potential": {"lattice_angstrom": [[8.708, 4.354, 0.0], [-4.354, 8.708, 0.0], [0.0, 0.0, 37.255]], "sites_fractional": [["Si", 0.9603, 0.0028, 0.3553], ["Si", 0.3259, 0.1059, 0.3501], ["Si", 0.2089, 0.4051, 0.3517], ["Si", 0.4946, 0.4972, 0.3508], ["Si", 0.3898, 0.7978, 0.3476], ["Si", 0.6785, 0.8934, 0.3483], ["Si", 0.6194, 0.2053, 0.3468], ["Si", 0.9075, 0.3038, 0.3491], ["Si", 0.7943, 0.5998, 0.3493], ["Si", 0.0948, 0.7005, 0.349], ["C", 0.2534, 0.2501, 0.3234], ["C", 0.3492, 0.9527, 0.3206], ["C", 0.4466, 0.6477, 0.3212], ["C", 0.5531, 0.3525, 0.3211], ["C", 0.6498, 0.0489, 0.3198], ["C", 0.7434, 0.7477, 0.3212], ["C", 0.8514, 0.4519, 0.3216], ["C", 0.9493, 0.1491, 0.3224], ["C", 0.0421, 0.858, 0.3249], ["C", 0.1494, 0.5505, 0.3218], ["Si", 0.1019, 0.1975, 0.2929], ["Si", 0.1953, 0.9036, 0.2927], ["Si", 0.2985, 0.5993, 0.2916], ["Si", 0.4018, 0.3006, 0.2919], ["Si", 0.4993, 0.0002, 0.2907], ["Si", 0.596, 0.6978, 0.2914], ["Si", 0.7013, 0.4015, 0.2914], ["Si", 0.801, 0.0995, 0.2912], ["Si", 0.8965, 0.8012, 0.2924], ["Si", 0.0009, 0.5006, 0.2917], ["C", 0.15, 0.05, 0.263], ["C", 0.45, 0.15, 0.263], ["C", 0.35, 0.45, 0.263], ["C", 0.65, 0.55, 0.263], ["C", 0.55, 0.85, 0.263], ["C", 0.85, 0.95, 0.263], ["C", 0.75, 0.25, 0.263], ["C", 0.05, 0.35, 0.263], ["C", 0.95, 0.65, 0.263], ["C", 0.25, 0.75, 0.263], ["Si", 0.0, 0.0, 0.2337], ["Si", 0.3, 0.1, 0.2337], ["Si", 0.2, 0.4, 0.2337], ["Si", 0.5, 0.5, 0.2337], ["Si", 0.4, 0.8, 0.2337], ["Si", 0.7, 0.9, 0.2337], ["Si", 0.6, 0.2, 0.2337], ["Si", 0.9, 0.3, 0.2337], ["Si", 0.8, 0.6, 0.2337], ["Si", 0.1, 0.7, 0.2337], ["C", 0.25, 0.25, 0.2045], ["C", 0.35, 0.95, 0.2045], ["C", 0.45, 0.65, 0.2045], ["C", 0.55, 0.35, 0.2045], ["C", 0.65, 0.05, 0.2045], ["C", 0.75, 0.75, 0.2045], ["C", 0.85, 0.45, 0.2045], ["C", 0.95, 0.15, 0.2045], ["C", 0.05, 0.85, 0.2045], ["C", 0.15, 0.55, 0.2045], ["Si", 0.1, 0.2, 0.1753], ["Si", 0.2, 0.9, 0.1753], ["Si", 0.3, 0.6, 0.1753], ["Si", 0.4, 0.3, 0.1753], ["Si", 0.5, 1.0, 0.1753], ["Si", 0.6, 0.7, 0.1753], ["Si", 0.7, 0.4, 0.1753], ["Si", 0.8, 0.1, 0.1753], ["Si", 0.9, 0.8, 0.1753], ["Si", 1.0, 0.5, 0.1753], ["C", 0.15, 0.05, 0.1461], ["C", 0.45, 0.15, 0.1461], ["C", 0.35, 0.45, 0.1461], ["C", 0.65, 0.55, 0.1461], ["C", 0.55, 0.85, 0.1461], ["C", 0.85, 0.95, 0.1461], ["C", 0.75, 0.25, 0.1461], ["C", 0.05, 0.35, 0.1461], ["C", 0.95, 0.65, 0.1461], ["C", 0.25, 0.75, 0.1461], ["Si", 0.0, 0.0, 0.1169], ["Si", 0.3, 0.1, 0.1169], ["Si", 0.2, 0.4, 0.1169], ["Si", 0.5, 0.5, 0.1169], ["Si", 0.4, 0.8, 0.1169], ["Si", 0.7, 0.9, 0.1169], ["Si", 0.6, 0.2, 0.1169], ["Si", 0.9, 0.3, 0.1169], ["Si", 0.8, 0.6, 0.1169], ["Si", 0.1, 0.7, 0.1169], ["C", 0.25, 0.25, 0.0877], ["C", 0.35, 0.95, 0.0877], ["C", 0.45, 0.65, 0.0877], ["C", 0.55, 0.35, 0.0877], ["C", 0.65, 0.05, 0.0877], ["C", 0.75, 0.75, 0.0877], ["C", 0.85, 0.45, 0.0877], ["C", 0.95, 0.15, 0.0877], ["C", 0.05, 0.85, 0.0877], ["C", 0.15, 0.55, 0.0877], ["Si", 0.1007, 0.2011, 0.0589], ["Si", 0.2008, 0.9014, 0.0562], ["Si", 0.3019, 0.5991, 0.059], ["Si", 0.4021, 0.2962, 0.0587], ["Si", 0.4968, 0.9965, 0.0559], ["Si", 0.5981, 0.7004, 0.0573], ["Si", 0.6989, 0.4009, 0.0593], ["Si", 0.7989, 0.1018, 0.0586], ["Si", 0.901, 0.8047, 0.0581], ["Si", 0.9986, 0.5046, 0.0608], ["C", 0.1518, 0.0575, 0.0251], ["C", 0.4491, 0.1498, 0.0276], ["C", 0.3553, 0.4483, 0.0307], ["C", 0.6521, 0.5486, 0.0293], ["C", 0.5452, 0.8436, 0.0244], ["C", 0.8521, 0.9563, 0.0276], ["C", 0.7478, 0.2529, 0.0303], ["C", 0.0493, 0.358, 0.0325], ["C", 0.9489, 0.649, 0.0311], ["C", 0.2497, 0.7442, 0.0277], ["Si", 0.989, 0.04, 0.9985], ["Si", 0.3004, 0.1294, 0.9948], ["Si", 0.1998, 0.4066, 0.0052], ["Si", 0.5107, 0.477, 1.0], ["Si", 0.3936, 0.7623, 0.9935], ["Si", 0.7017, 0.9041, 0.997], ["Si", 0.6039, 0.1933, 0.9979], ["Si", 0.8948, 0.3238, 0.0056], ["Si", 0.7995, 0.608, 0.0018], ["Si", 0.0984, 0.6844, 0.0006], ["N", 0.4685, 0.5262, 0.5775], ["N", 0.6367, 0.0646, 0.6884], ["Ba", 0.0247, 0.9325, 0.5517], ["O", 0.9473, 0.1959, 0.9809], ["Ba", 0.4089, 0.9003, 0.8213], ["O", 0.9467, 0.6486, 0.3718], ["Ga", 0.9668, 0.7891, 0.9561], ["N", 0.4292, 0.9572, 0.452], ["O", 0.3711, 0.6796, 0.8653], ["O", 0.5894, 0.9734, 0.612], ["O", 0.8228, 0.909, 0.7741], ["O", 0.8538, 0.4612, 0.9801], ["Ba", 0.114, 0.6486, 0.6726], ["N", 0.4182, 0.1102, 0.7489], ["N", 0.7705, 0.7523, 0.9732], ["Ba", 0.1889, 0.6087, 0.8024], ["N", 0.8308, 0.2853, 0.4489], ["Ba", 0.4616, 0.808, 0.7173], ["O", 0.718, 0.3922, 0.7768], ["Ba", 0.9587, 0.2534, 0.5158], ["N", 0.5582, 0.3391, 0.9746], ["Ga", 0.6944, 0.9314, 0.5719], ["Ba", 0.0693, 0.9253, 0.7473], ["O", 0.7606, 0.2514, 0.3696], ["O", 0.4849, 0.1556, 0.3715], ["O", 0.439, 0.027, 0.8784], ["O", 0.5339, 0.2812, 0.4868], ["O", 0.0127, 0.8919, 0.6774], ["N", 0.3161, 0.0602, 0.7269], ["Ba", 0.6438, 0.0265, 0.4906], ["O", 0.2421, 0.7518, 0.3712], ["O", 0.2376, 0.2805, 0.9788], ["O", 0.1988, 0.6631, 0.4645], ["Ga", 0.9491, 0.6271, 0.5869], ["Ga", 0.6047, 0.1293, 0.6408], ["Ba", 0.3828, 0.7718, 0.5927], ["O", 0.5756, 0.8551, 0.5392], ["O", 0.4238, 0.2234, 0.6548], ["O", 0.1623, 0.8571, 0.81], ["Ba", 0.5193, 0.4413, 0.7391], ["Ba", 0.4517, 0.6617, 0.4357], ["O", 0.3414, 0.0716, 0.9563], ["Ba", 0.8143, 0.6453, 0.755], ["Ba", 0.1996, 0.5506, 0.5259], ["O", 0.0064, 0.7631, 0.9083], ["Ba", 0.7834, 0.836, 0.658], ["O", 0.0524, 0.3561, 0.3722], ["O", 0.8131, 0.939, 0.372], ["N", 0.6575, 0.0491, 0.973], ["O", 0.3291, 0.7868, 0.6607], ["Ba", 0.3287, 0.2565, 0.4434], ["O", 0.4632, 0.6146, 0.9772], ["Ba", 0.8202, 0.1613, 0.9203], ["O", 0.8183, 0.7867, 0.5843], ["Ga", 0.9013, 0.124, 0.4334], ["O", 0.4448, 0.6339, 0.7745], ["Ba", 0.9985, 0.5097, 0.4395], ["Ga", 0.4613, 0.9859, 0.406], ["O", 0.9633, 0.0935, 0.87], ["N", 0.5308, 0.8498, 0.3738], ["Ga", 0.6708, 0.3667, 0.4627], ["Ga", 0.4599, 0.1333, 0.6975], ["Ba", 0.2019, 0.0228, 0.6493], ["O", 0.2733, 0.0521, 0.3886], ["O", 0.0648, 0.6609, 0.7411], ["Ba", 0.9147, 0.8636, 0.8423], ["O", 0.118, 0.1236, 0.5869], ["O", 0.8985, 0.5642, 0.6328], ["O", 0.0085, 0.0673, 0.3944], ["O", 0.3262, 0.8061, 0.9556], ["O", 0.7013, 0.347, 0.878], ["Ba", 0.7006, 0.1186, 0.7567], ["O", 0.1531, 0.5379, 0.9803], ["Ba", 0.6215, 0.5096, 0.6381], ["Ba", 0.6741, 0.6056, 0.5348], ["O", 0.1467, 0.3526, 0.4796], ["O", 0.6478, 0.5505, 0.3712], ["O", 0.7011, 0.7168, 0.8641], ["O", 0.118, 0.7217, 0.5842], ["Ba", 0.8255, 0.5565, 0.9051], ["O", 0.0272, 0.5016, 0.8576], ["O", 0.6688, 0.2726, 0.6148], ["N", 0.9352, 0.4873, 0.5516], ["Ba", 0.1571, 0.8945, 0.4399], ["O", 0.9986, 0.9757, 0.9582], ["N", 0.3526, 0.4509, 0.3769], ["O", 0.7973, 0.0719, 0.5529], ["Ba", 0.4633, 0.2446, 0.9124], ["Ba", 0.2026, 0.5877, 0.9078], ["Ba", 0.925, 0.2968, 0.6052], ["O", 0.6483, 0.637, 0.7009], ["Ba", 0.9001, 0.3065, 0.8325], ["O", 0.9451, 0.0116, 0.4704], ["Ba", 0.1874, 0.979, 0.9053], ["Ba", 0.442, 0.2814, 0.573], ["O", 0.6623, 0.5502, 0.4646], ["Ba", 0.5424, 0.8302, 0.9137], ["Ba", 0.5648, 0.5398, 0.8358]]}, "structure_after_r2scan": {"lattice_angstrom": [[8.708, 4.354, 0.0], [-4.354, 8.708, 0.0], [0.0, 0.0, 37.255]], "sites_fractional": [["Si", 0.965, 0.9985, 0.3546], ["Si", 0.3291, 0.104, 0.3518], ["Si", 0.2102, 0.4034, 0.3518], ["Si", 0.496, 0.4971, 0.3511], ["Si", 0.3917, 0.7969, 0.3482], ["Si", 0.6814, 0.8935, 0.3481], ["Si", 0.6211, 0.2054, 0.3466], ["Si", 0.9085, 0.3029, 0.3494], ["Si", 0.7965, 0.5992, 0.3497], ["Si", 0.095, 0.6993, 0.3489], ["C", 0.2548, 0.2474, 0.3239], ["C", 0.3495, 0.9523, 0.3211], ["C", 0.4477, 0.6474, 0.3213], ["C", 0.5544, 0.3524, 0.3209], ["C", 0.6507, 0.0489, 0.3195], ["C", 0.7452, 0.7468, 0.3211], ["C", 0.8522, 0.4514, 0.3216], ["C", 0.9502, 0.1481, 0.3224], ["C", 0.0431, 0.8559, 0.3242], ["C", 0.1501, 0.5496, 0.3217], ["Si", 0.1026, 0.197, 0.2933], ["Si", 0.1965, 0.9034, 0.2929], ["Si", 0.2991, 0.5992, 0.2919], ["Si", 0.4023, 0.3, 0.2923], ["Si", 0.4994, 0.0003, 0.291], ["Si", 0.5969, 0.6978, 0.2917], ["Si", 0.702, 0.4017, 0.2916], ["Si", 0.8017, 0.0994, 0.2914], ["Si", 0.8972, 0.8007, 0.2924], ["Si", 0.0013, 0.5003, 0.292], ["C", 0.15, 0.05, 0.263], ["C", 0.45, 0.15, 0.263], ["C", 0.35, 0.45, 0.263], ["C", 0.65, 0.55, 0.263], ["C", 0.55, 0.85, 0.263], ["C", 0.85, 0.95, 0.263], ["C", 0.75, 0.25, 0.263], ["C", 0.05, 0.35, 0.263], ["C", 0.95, 0.65, 0.263], ["C", 0.25, 0.75, 0.263], ["Si", 0.0, 0.0, 0.2337], ["Si", 0.3, 0.1, 0.2337], ["Si", 0.2, 0.4, 0.2337], ["Si", 0.5, 0.5, 0.2337], ["Si", 0.4, 0.8, 0.2337], ["Si", 0.7, 0.9, 0.2337], ["Si", 0.6, 0.2, 0.2337], ["Si", 0.9, 0.3, 0.2337], ["Si", 0.8, 0.6, 0.2337], ["Si", 0.1, 0.7, 0.2337], ["C", 0.25, 0.25, 0.2045], ["C", 0.35, 0.95, 0.2045], ["C", 0.45, 0.65, 0.2045], ["C", 0.55, 0.35, 0.2045], ["C", 0.65, 0.05, 0.2045], ["C", 0.75, 0.75, 0.2045], ["C", 0.85, 0.45, 0.2045], ["C", 0.95, 0.15, 0.2045], ["C", 0.05, 0.85, 0.2045], ["C", 0.15, 0.55, 0.2045], ["Si", 0.1, 0.2, 0.1753], ["Si", 0.2, 0.9, 0.1753], ["Si", 0.3, 0.6, 0.1753], ["Si", 0.4, 0.3, 0.1753], ["Si", 0.5, 1.0, 0.1753], ["Si", 0.6, 0.7, 0.1753], ["Si", 0.7, 0.4, 0.1753], ["Si", 0.8, 0.1, 0.1753], ["Si", 0.9, 0.8, 0.1753], ["Si", 1.0, 0.5, 0.1753], ["C", 0.15, 0.05, 0.1461], ["C", 0.45, 0.15, 0.1461], ["C", 0.35, 0.45, 0.1461], ["C", 0.65, 0.55, 0.1461], ["C", 0.55, 0.85, 0.1461], ["C", 0.85, 0.95, 0.1461], ["C", 0.75, 0.25, 0.1461], ["C", 0.05, 0.35, 0.1461], ["C", 0.95, 0.65, 0.1461], ["C", 0.25, 0.75, 0.1461], ["Si", 0.0, 0.0, 0.1169], ["Si", 0.3, 0.1, 0.1169], ["Si", 0.2, 0.4, 0.1169], ["Si", 0.5, 0.5, 0.1169], ["Si", 0.4, 0.8, 0.1169], ["Si", 0.7, 0.9, 0.1169], ["Si", 0.6, 0.2, 0.1169], ["Si", 0.9, 0.3, 0.1169], ["Si", 0.8, 0.6, 0.1169], ["Si", 0.1, 0.7, 0.1169], ["C", 0.25, 0.25, 0.0877], ["C", 0.35, 0.95, 0.0877], ["C", 0.45, 0.65, 0.0877], ["C", 0.55, 0.35, 0.0877], ["C", 0.65, 0.05, 0.0877], ["C", 0.75, 0.75, 0.0877], ["C", 0.85, 0.45, 0.0877], ["C", 0.95, 0.15, 0.0877], ["C", 0.05, 0.85, 0.0877], ["C", 0.15, 0.55, 0.0877], ["Si", 0.1003, 0.2005, 0.0586], ["Si", 0.2007, 0.9013, 0.0561], ["Si", 0.3019, 0.5993, 0.0588], ["Si", 0.4019, 0.2961, 0.0585], ["Si", 0.4969, 0.9966, 0.0557], ["Si", 0.5979, 0.7001, 0.057], ["Si", 0.6994, 0.4003, 0.059], ["Si", 0.7994, 0.1014, 0.0583], ["Si", 0.901, 0.8041, 0.058], ["Si", 0.9985, 0.5036, 0.0606], ["C", 0.151, 0.0566, 0.0256], ["C", 0.4482, 0.1494, 0.0278], ["C", 0.3543, 0.4482, 0.0311], ["C", 0.6515, 0.548, 0.0297], ["C", 0.5449, 0.8434, 0.0247], ["C", 0.8525, 0.9555, 0.0277], ["C", 0.7485, 0.2524, 0.0304], ["C", 0.0483, 0.3564, 0.0325], ["C", 0.9491, 0.6484, 0.0315], ["C", 0.2502, 0.7449, 0.0279], ["Si", 0.9902, 0.0367, 0.9982], ["Si", 0.2988, 0.1278, 0.9953], ["Si", 0.1994, 0.4048, 0.0056], ["Si", 0.5096, 0.4767, 0.0003], ["Si", 0.3947, 0.7634, 0.9938], ["Si", 0.7014, 0.9039, 0.9971], ["Si", 0.6035, 0.1941, 0.9983], ["Si", 0.8952, 0.3203, 0.0049], ["Si", 0.799, 0.6069, 0.002], ["Si", 0.0988, 0.683, 0.0011], ["N", 0.4847, 0.4869, 0.5795], ["N", 0.6708, 0.0173, 0.6902], ["Ba", 0.0659, 0.9114, 0.5547], ["O", 0.9451, 0.1913, 0.9801], ["Ba", 0.4267, 0.8737, 0.82], ["O", 0.9482, 0.6482, 0.3716], ["Ga", 0.9683, 0.7818, 0.9559], ["N", 0.4522, 0.9433, 0.4531], ["O", 0.3957, 0.6388, 0.8689], ["O", 0.622, 0.9416, 0.6119], ["O", 0.8412, 0.8634, 0.7755], ["O", 0.8546, 0.4606, 0.9808], ["Ba", 0.143, 0.6039, 0.6771], ["N", 0.4463, 0.0755, 0.7503], ["N", 0.7715, 0.7511, 0.9738], ["Ba", 0.2124, 0.5696, 0.8045], ["N", 0.8741, 0.2775, 0.4464], ["Ba", 0.4897, 0.7733, 0.7212], ["O", 0.7318, 0.357, 0.7793], ["Ba", 0.9861, 0.2309, 0.5178], ["N", 0.5559, 0.3395, 0.9752], ["Ga", 0.7285, 0.8965, 0.5723], ["Ba", 0.0925, 0.8866, 0.7494], ["O", 0.761, 0.2514, 0.3695], ["O", 0.489, 0.1562, 0.3715], ["O", 0.4557, 0.994, 0.8792], ["O", 0.5754, 0.2638, 0.4814], ["O", 0.0419, 0.8429, 0.6798], ["N", 0.3356, 0.0163, 0.7232], ["Ba", 0.674, 0.0053, 0.4925], ["O", 0.2418, 0.7513, 0.3709], ["O", 0.2365, 0.2784, 0.9796], ["O", 0.2443, 0.6465, 0.4662], ["Ga", 0.9814, 0.6, 0.588], ["Ga", 0.6485, 0.0902, 0.6437], ["Ba", 0.4161, 0.7353, 0.5969], ["O", 0.6111, 0.8206, 0.5388], ["O", 0.47, 0.1902, 0.6563], ["O", 0.1831, 0.8172, 0.8128], ["Ba", 0.5309, 0.3984, 0.7406], ["Ba", 0.4906, 0.6606, 0.441], ["O", 0.3375, 0.0682, 0.957], ["Ba", 0.8326, 0.6023, 0.7566], ["Ba", 0.2399, 0.5201, 0.5304], ["O", 0.0136, 0.7435, 0.9095], ["Ba", 0.8097, 0.7907, 0.6599], ["O", 0.0536, 0.3542, 0.3716], ["O", 0.8156, 0.9409, 0.3715], ["N", 0.6562, 0.0498, 0.9738], ["O", 0.359, 0.7413, 0.6634], ["Ba", 0.3606, 0.2571, 0.444], ["O", 0.4635, 0.6149, 0.9779], ["Ba", 0.8272, 0.1177, 0.9172], ["O", 0.8505, 0.7537, 0.586], ["Ga", 0.9305, 0.1093, 0.4332], ["O", 0.4618, 0.5969, 0.7769], ["Ba", 0.032, 0.4995, 0.4437], ["Ga", 0.4722, 0.9812, 0.407], ["O", 0.9803, 0.0635, 0.8678], ["N", 0.5353, 0.8486, 0.3732], ["Ga", 0.7127, 0.3544, 0.4601], ["Ga", 0.4923, 0.0896, 0.6999], ["Ba", 0.237, 0.9762, 0.656], ["O", 0.2863, 0.0491, 0.3911], ["O", 0.0872, 0.6165, 0.7447], ["Ba", 0.9324, 0.8264, 0.842], ["O", 0.1724, 0.113, 0.5857], ["O", 0.9374, 0.5315, 0.6338], ["O", 0.0259, 0.0487, 0.393], ["O", 0.3301, 0.8044, 0.9555], ["O", 0.7247, 0.3123, 0.8788], ["Ba", 0.7191, 0.0776, 0.7591], ["O", 0.1529, 0.5363, 0.9811], ["Ba", 0.6478, 0.4604, 0.6406], ["Ba", 0.698, 0.5642, 0.538], ["O", 0.1752, 0.3318, 0.4811], ["O", 0.6502, 0.5502, 0.3713], ["O", 0.722, 0.6774, 0.8648], ["O", 0.1507, 0.6944, 0.5833], ["Ba", 0.8481, 0.5213, 0.9059], ["O", 0.0507, 0.4666, 0.8605], ["O", 0.7224, 0.2315, 0.6188], ["N", 0.9677, 0.4577, 0.553], ["Ba", 0.1784, 0.8752, 0.4416], ["O", 0.0035, 0.9688, 0.9584], ["N", 0.3544, 0.4491, 0.3763], ["O", 0.8342, 0.0336, 0.5521], ["Ba", 0.4814, 0.2136, 0.9132], ["Ba", 0.2161, 0.5642, 0.9094], ["Ba", 0.9724, 0.2736, 0.6094], ["O", 0.6745, 0.5873, 0.7018], ["Ba", 0.9213, 0.2768, 0.8317], ["O", 0.9618, 0.9888, 0.4688], ["Ba", 0.2014, 0.9563, 0.9054], ["Ba", 0.4403, 0.229, 0.5847], ["O", 0.7074, 0.5376, 0.465], ["Ba", 0.5528, 0.7843, 0.9122], ["Ba", 0.5833, 0.5, 0.8362]]}, "definitions": "The barrier for holes is the channel's valence edge less the insulator's, and that for electrons is the insulator's conduction edge less the channel's. By our own rule, the glass's valence edge passes over one filled level for every 20 anions, which in oxides usually puts it 0.2 to 0.7 eV under the highest, and with nitrogen can put it further. Its conduction edge passes over up to as many empty levels that are spread over fewer than ten atoms.", "run_times": ["r²SCAN and HSE06 on the channel's crystal in our DFT code (8 atoms): 9 s on 16 vCPUs (AMD EPYC).", "melt, quench and vibrations of the glass with PET-MAD, 6 runs (100 atoms): 781 to 1,252 s each on 4 vCPUs (Intel Xeon).", "r²SCAN relaxation of the glass in our DFT code, 5 runs (100 atoms): 362 to 1,220 s each on 16 vCPUs (AMD EPYC, Intel Xeon).", "levels of the glass in our DFT code, once with HSE06 and twice with dielectric-dependent PBE0, 5 runs (100 atoms): 340 to 682 s each on 16 vCPUs (AMD EPYC, Intel Xeon).", "r²SCAN relaxation of the glass in our DFT code, with no result: 716 s on 16 vCPUs (Intel Xeon).", "melt and quench of the insulator on the channel with PET-MAD, 10 runs (228 atoms): 716 to 1,786 s each on 16 vCPUs (AMD EPYC, Intel Xeon).", "r²SCAN relaxation of the stack in our DFT code, 10 runs (228 atoms): 194 to 569 s each on 16 vCPUs (Intel Xeon)."]}